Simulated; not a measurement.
{"material": "amorphous Ta₀.₈Y₀.₂O₂.₃ on Si", "family": "amorphous insulators on silicon, germanium and other cubic channels", "design": {"channel": "Si", "host": "Ta", "guest": "Y", "share": 0.2, "nitrogen": 0}, "what": "one periodic stack of amorphous Ta₀.₈Y₀.₂O₂.₃ and Si(001), with two interfaces", "formula": "Ta27Y7O94Si88", "method": "A stack is periodic, with two abrupt interfaces on Si(001), and has no native oxide, interlayer, hydrogen or fixed charge. The insulator has just enough extra anions to take the electrons of the faces' cut bonds. The insulator was melted and quenched between the faces by the learned potential PET-MAD, with every mass set to 25 u, under restraints that keep the channel whole, its back bonds free of anions, the anions apart and the film unpolarised. Then r²SCAN relaxed it for up to about eight steps at one k-point, with the channel's inner planes held, and lined up the two sides by the potentials at their atoms. The insulator's edges are medians over 6 cells of the glass alone, which PET-MAD quenched and r²SCAN relaxed. They are from PBE0 with 1/ε∞ of exact exchange, in one snapshot of PET-MAD's zero-point and 300 K vibrations. The channel's edges are HSE06's at r²SCAN's lattice, with the valence edge raised as spin–orbit coupling raises r²SCAN's. The code is our DFT code, but for the channel's lattice and spin–orbit shift and the glass's ε∞, which are VASP's.", "check_against_measurements": {"summary": "This method failed its check, against internal photoemission from one group on 12 channels and photoemission from seven groups on silicon. Between channels, a change in the insulator's conduction edge over the channel's valence edge was 0.68 eV off (root mean square), where 0.5 was allowed and predicting no change gives 0.70. A change of insulator was 0.69 eV off for electrons, against 0.64, and 0.87 for holes, against 0.92. Without silica, both were about twice as far off as predicting no change. Against internal photoemission, the conduction edges of insulators other than silica lay 0.5 eV too low on silicon, on average, and 0.5 eV too high on germanium. Barriers for holes were 0.7 eV too high on average, and Al₂O₃'s and HfO₂'s on silicon 0.9 to 2.3 eV too high. Nine of the alloy channels weren't compared, SiGe among them. The channel's gap, which the barrier for electrons subtracts, is unchecked, as are the density, the permittivity and the bonds.", "properties": {}}, "caveats": ["The potential feels no long-range field, and it sets where the ions near the interface end up, and so the interface's dipole. Melting eight pairs again in r²SCAN moved their mean barriers by up to 0.7 eV, and the standard errors leave that out.", "A stack has a gap if r²SCAN gives it over 0.3 eV at its one k-point. The others are averaged in, and the mean is unsound if they are the majority.", "By our own rule, a cell is partly crystallised if its cations' strongest Bragg peak is over half a perfect crystal's. Glassy ones have 0.15 to 0.4 of it, and some lie between.", "The hybrid's gaps of these glasses can miss those of real films by about 2 eV either way. Silica's is 9.9 eV against a measured 8.9 (Afanas'ev and Stesmans, 2000)."], "against_photoemission": "This very pair wasn't compared. In the check's Ta₂O₅ on Si, the barrier for holes is 0.53 eV above one group's measured value. This design may miss by another amount.", "this_stack": {"electron_barrier_ev": 1.174, "hole_barrier_ev": 3.278, "r2scan_gap_at_one_k_point_ev": 1.034}, "mean_of_all_stacks": {"electron_barrier_ev": 0.759, "hole_barrier_ev": 3.694, "percent_with_a_gap": 90.0}, "partly_crystallised": false, "strongest_bragg_peak_of_the_cations": 0.175, "mean_atom_of_the_channel_faces": {"bonds_to_insulator_anions": 2.0, "bonds_to_insulator_cations": 0.0, "bonds_along_the_face": 0.0, "share_with_under_four_bonds": 0.0}, "largest_force_left_ev_angstrom": 0.107, "quench_ps": 13.8, "structure_from_learned_potential": {"lattice_angstrom": [[10.88, 0.0, 0.0], [0.0, 10.88, 0.0], [0.0, 0.0, 31.895]], "sites_fractional": [["Si", 0.9752, 0.9631, 0.4256], ["Si", 0.259, 0.2753, 0.4272], ["Si", 0.0171, 0.5192, 0.4275], ["Si", 0.2286, 0.7202, 0.4227], ["Si", 0.5132, 0.0319, 0.4315], ["Si", 0.7349, 0.2247, 0.4292], ["Si", 0.465, 0.4804, 0.4301], ["Si", 0.7645, 0.7644, 0.4318], ["Si", 0.119, 0.377, 0.3832], ["Si", 0.3695, 0.1285, 0.3863], ["Si", 0.1221, 0.8677, 0.3827], ["Si", 0.3719, 0.6158, 0.3818], ["Si", 0.6219, 0.3743, 0.3893], ["Si", 0.8718, 0.1167, 0.3849], ["Si", 0.6176, 0.8742, 0.39], ["Si", 0.869, 0.6241, 0.3864], ["Si", 0.9967, 0.2452, 0.3422], ["Si", 0.2484, 0.9997, 0.3426], ["Si", 0.9949, 0.7447, 0.341], ["Si", 0.246, 0.4959, 0.3395], ["Si", 0.4998, 0.2511, 0.343], ["Si", 0.7439, 0.9943, 0.3426], ["Si", 0.4993, 0.7496, 0.3433], ["Si", 0.7453, 0.4974, 0.3437], ["Si", 0.125, 0.125, 0.2985], ["Si", 0.375, 0.375, 0.2985], ["Si", 0.125, 0.625, 0.2985], ["Si", 0.375, 0.875, 0.2985], ["Si", 0.625, 0.125, 0.2985], ["Si", 0.875, 0.375, 0.2985], ["Si", 0.625, 0.625, 0.2985], ["Si", 0.875, 0.875, 0.2985], ["Si", 0.0, 0.0, 0.2558], ["Si", 0.25, 0.25, 0.2558], ["Si", 0.0, 0.5, 0.2558], ["Si", 0.25, 0.75, 0.2558], ["Si", 0.5, 0.0, 0.2558], ["Si", 0.75, 0.25, 0.2558], ["Si", 0.5, 0.5, 0.2558], ["Si", 0.75, 0.75, 0.2558], ["Si", 0.125, 0.375, 0.2132], ["Si", 0.375, 0.125, 0.2132], ["Si", 0.125, 0.875, 0.2132], ["Si", 0.375, 0.625, 0.2132], ["Si", 0.625, 0.375, 0.2132], ["Si", 0.875, 0.125, 0.2132], ["Si", 0.625, 0.875, 0.2132], ["Si", 0.875, 0.625, 0.2132], ["Si", 0.0, 0.25, 0.1706], ["Si", 0.25, 0.0, 0.1706], ["Si", 0.0, 0.75, 0.1706], ["Si", 0.25, 0.5, 0.1706], ["Si", 0.5, 0.25, 0.1706], ["Si", 0.75, 0.0, 0.1706], ["Si", 0.5, 0.75, 0.1706], ["Si", 0.75, 0.5, 0.1706], ["Si", 0.125, 0.125, 0.1279], ["Si", 0.375, 0.375, 0.1279], ["Si", 0.125, 0.625, 0.1279], ["Si", 0.375, 0.875, 0.1279], ["Si", 0.625, 0.125, 0.1279], ["Si", 0.875, 0.375, 0.1279], ["Si", 0.625, 0.625, 0.1279], ["Si", 0.875, 0.875, 0.1279], ["Si", 0.9978, 0.0033, 0.0855], ["Si", 0.2462, 0.2545, 0.0847], ["Si", 0.0003, 0.5034, 0.0843], ["Si", 0.2427, 0.7517, 0.0868], ["Si", 0.4992, 0.0065, 0.0855], ["Si", 0.7483, 0.248, 0.0856], ["Si", 0.4986, 0.5032, 0.0866], ["Si", 0.7446, 0.7524, 0.0864], ["Si", 0.1265, 0.3815, 0.0401], ["Si", 0.3784, 0.1365, 0.0429], ["Si", 0.1163, 0.8725, 0.0437], ["Si", 0.3685, 0.6272, 0.0463], ["Si", 0.6194, 0.3737, 0.0453], ["Si", 0.8729, 0.1254, 0.0419], ["Si", 0.6243, 0.8804, 0.0439], ["Si", 0.8672, 0.6292, 0.0441], ["Si", 0.9733, 0.2766, 0.0017], ["Si", 0.2661, 0.9864, 0.0089], ["Si", 0.9659, 0.7711, 0.0009], ["Si", 0.2749, 0.4913, 0.9988], ["Si", 0.4819, 0.2809, 0.998], ["Si", 0.7645, 0.9832, 0.9998], ["Si", 0.4661, 0.7799, 0.0081], ["Si", 0.7621, 0.4785, 0.0053], ["O", 0.7805, 0.6699, 0.6692], ["O", 0.009, 0.699, 0.8722], ["O", 0.6956, 0.7366, 0.902], ["O", 0.9759, 0.2547, 0.8583], ["O", 0.0861, 0.3506, 0.5664], ["O", 0.2448, 0.9333, 0.526], ["O", 0.1023, 0.907, 0.7282], ["O", 0.0544, 0.0075, 0.4671], ["O", 0.0531, 0.1212, 0.5446], ["O", 0.3505, 0.3857, 0.7348], ["O", 0.1327, 0.4835, 0.709], ["O", 0.7916, 0.8142, 0.7409], ["Ta", 0.6281, 0.8404, 0.8592], ["O", 0.456, 0.0205, 0.4798], ["O", 0.4934, 0.2008, 0.8721], ["O", 0.7078, 0.7056, 0.4744], ["O", 0.2746, 0.7106, 0.6983], ["O", 0.5483, 0.237, 0.9551], ["Ta", 0.6965, 0.1698, 0.6776], ["O", 0.4916, 0.5493, 0.8912], ["O", 0.4461, 0.6934, 0.7639], ["Ta", 0.2, 0.5792, 0.6672], ["O", 0.3736, 0.9379, 0.7416], ["O", 0.8835, 0.4599, 0.7133], ["O", 0.0821, 0.0763, 0.8008], ["O", 0.8535, 0.3576, 0.5599], ["O", 0.9198, 0.597, 0.5822], ["Ta", 0.2622, 0.7609, 0.5277], ["Y", 0.4648, 0.3509, 0.6756], ["Y", 0.1678, 0.1983, 0.6043], ["O", 0.8233, 0.4076, 0.6368], ["O", 0.5034, 0.1515, 0.7035], ["O", 0.231, 0.5633, 0.9571], ["O", 0.5951, 0.2266, 0.6336], ["Ta", 0.4155, 0.787, 0.7185], ["Ta", 0.3369, 0.1924, 0.8497], ["O", 0.2761, 0.3339, 0.8172], ["Ta", 0.1654, 0.077, 0.5059], ["O", 0.1869, 0.2188, 0.4695], ["O", 0.56, 0.7685, 0.6842], ["Ta", 0.1768, 0.9773, 0.9137], ["O", 0.4843, 0.7794, 0.8428], ["O", 0.7167, 0.6739, 0.8197], ["Y", 0.9605, 0.3021, 0.507], ["O", 0.3642, 0.3724, 0.4442], ["Ta", 0.5955, 0.6172, 0.9273], ["O", 0.4985, 0.5601, 0.4707], ["O", 0.3343, 0.0906, 0.8034], ["Ta", 0.6734, 0.5114, 0.7908], ["O", 0.0464, 0.3201, 0.6472], ["Ta", 0.965, 0.4305, 0.5994], ["O", 0.1214, 0.6238, 0.4361], ["O", 0.6576, 0.5511, 0.7332], ["O", 0.2329, 0.7609, 0.5889], ["Ta", 0.1031, 0.7078, 0.8207], ["O", 0.2981, 0.159, 0.5446], ["Y", 0.3934, 0.6074, 0.8254], ["O", 0.6977, 0.0431, 0.9597], ["Ta", 0.591, 0.6471, 0.5164], ["O", 0.8046, 0.2575, 0.4712], ["O", 0.2074, 0.8367, 0.804], ["Ta", 0.0588, 0.9026, 0.6726], ["O", 0.2246, 0.6416, 0.8646], ["O", 0.3265, 0.2027, 0.6476], ["O", 0.963, 0.8632, 0.589], ["Ta", 0.2148, 0.4065, 0.7658], ["O", 0.868, 0.2006, 0.704], ["O", 0.3001, 0.0351, 0.8799], ["Y", 0.9149, 0.0668, 0.8403], ["Ta", 0.7286, 0.504, 0.68], ["O", 0.3807, 0.3887, 0.9868], ["Ta", 0.8149, 0.9725, 0.5962], ["O", 0.0766, 0.3027, 0.7536], ["O", 0.2006, 0.0469, 0.9674], ["O", 0.3699, 0.8866, 0.9932], ["O", 0.2244, 0.2534, 0.8946], ["O", 0.2853, 0.7611, 0.4679], ["Ta", 0.0512, 0.712, 0.5873], ["O", 0.6321, 0.7584, 0.5579], ["O", 0.8902, 0.9111, 0.6694], ["Y", 0.6662, 0.3544, 0.5847], ["O", 0.338, 0.5, 0.6524], ["Ta", 0.3612, 0.0737, 0.6866], ["O", 0.9825, 0.4611, 0.4715], ["O", 0.8683, 0.3807, 0.9926], ["O", 0.9737, 0.8626, 0.8167], ["O", 0.5232, 0.4662, 0.8107], ["O", 0.1945, 0.812, 0.9225], ["O", 0.8674, 0.8785, 0.9869], ["Ta", 0.2051, 0.0016, 0.7723], ["O", 0.755, 0.1508, 0.8829], ["O", 0.1018, 0.6901, 0.5295], ["O", 0.625, 0.1269, 0.4402], ["O", 0.7473, 0.917, 0.8241], ["O", 0.7765, 0.394, 0.8028], ["Ta", 0.9804, 0.3272, 0.7041], ["O", 0.0245, 0.0168, 0.8944], ["Ta", 0.7266, 0.8368, 0.684], ["O", 0.6336, 0.5086, 0.5431], ["O", 0.2302, 0.1113, 0.7246], ["O", 0.6826, 0.0032, 0.699], ["O", 0.5591, 0.226, 0.5435], ["O", 0.012, 0.6957, 0.9603], ["Y", 0.4981, 0.8089, 0.6046], ["O", 0.6881, 0.8819, 0.6245], ["O", 0.5054, 0.711, 0.9642], ["O", 0.8716, 0.8668, 0.4436], ["Ta", 0.0634, 0.3056, 0.9023], ["O", 0.0141, 0.2358, 0.9543], ["O", 0.1282, 0.0296, 0.6429], ["Ta", 0.4598, 0.097, 0.5348], ["O", 0.8061, 0.1163, 0.6291], ["O", 0.0824, 0.7403, 0.6526], ["Ta", 0.8445, 0.7725, 0.7933], ["O", 0.9644, 0.6475, 0.787], ["O", 0.6644, 0.3294, 0.7025], ["Ta", 0.1208, 0.6428, 0.9157], ["O", 0.4774, 0.9825, 0.5755], ["O", 0.6952, 0.515, 0.9604], ["O", 0.1098, 0.5473, 0.6162], ["O", 0.2015, 0.57, 0.7898], ["O", 0.7614, 0.0189, 0.5474], ["O", 0.5952, 0.4855, 0.6426], ["O", 0.3888, 0.9209, 0.6604], ["Ta", 0.6177, 0.1262, 0.912], ["O", 0.5687, 0.9669, 0.8926], ["O", 0.4191, 0.6955, 0.5402], ["O", 0.0536, 0.4745, 0.9073]]}, "structure_after_r2scan": {"lattice_angstrom": [[10.88, 0.0, 0.0], [0.0, 10.88, 0.0], [0.0, 0.0, 31.895]], "sites_fractional": [["Si", 0.9813, 0.9669, 0.4231], ["Si", 0.2638, 0.2788, 0.4253], ["Si", 0.0214, 0.5226, 0.4247], ["Si", 0.2331, 0.7221, 0.4191], ["Si", 0.5201, 0.0354, 0.4277], ["Si", 0.7423, 0.2265, 0.4259], ["Si", 0.4706, 0.4823, 0.4273], ["Si", 0.7711, 0.7692, 0.4281], ["Si", 0.1216, 0.3778, 0.3821], ["Si", 0.3721, 0.1305, 0.3851], ["Si", 0.1262, 0.8705, 0.381], ["Si", 0.3764, 0.6168, 0.3799], ["Si", 0.6266, 0.3761, 0.3883], ["Si", 0.8768, 0.118, 0.3828], ["Si", 0.6208, 0.8761, 0.3884], ["Si", 0.872, 0.6258, 0.3848], ["Si", 0.9994, 0.2471, 0.341], ["Si", 0.2509, 0.0021, 0.3414], ["Si", 0.9971, 0.7465, 0.3401], ["Si", 0.2478, 0.4971, 0.3387], ["Si", 0.5024, 0.2537, 0.3423], ["Si", 0.7464, 0.9957, 0.3415], ["Si", 0.5019, 0.7514, 0.342], ["Si", 0.7474, 0.4992, 0.3426], ["Si", 0.125, 0.125, 0.2985], ["Si", 0.375, 0.375, 0.2985], ["Si", 0.125, 0.625, 0.2985], ["Si", 0.375, 0.875, 0.2985], ["Si", 0.625, 0.125, 0.2985], ["Si", 0.875, 0.375, 0.2985], ["Si", 0.625, 0.625, 0.2985], ["Si", 0.875, 0.875, 0.2985], ["Si", 0.0, 0.0, 0.2558], ["Si", 0.25, 0.25, 0.2558], ["Si", 0.0, 0.5, 0.2558], ["Si", 0.25, 0.75, 0.2558], ["Si", 0.5, 0.0, 0.2558], ["Si", 0.75, 0.25, 0.2558], ["Si", 0.5, 0.5, 0.2558], ["Si", 0.75, 0.75, 0.2558], ["Si", 0.125, 0.375, 0.2132], ["Si", 0.375, 0.125, 0.2132], ["Si", 0.125, 0.875, 0.2132], ["Si", 0.375, 0.625, 0.2132], ["Si", 0.625, 0.375, 0.2132], ["Si", 0.875, 0.125, 0.2132], ["Si", 0.625, 0.875, 0.2132], ["Si", 0.875, 0.625, 0.2132], ["Si", 0.0, 0.25, 0.1706], ["Si", 0.25, 0.0, 0.1706], ["Si", 0.0, 0.75, 0.1706], ["Si", 0.25, 0.5, 0.1706], ["Si", 0.5, 0.25, 0.1706], ["Si", 0.75, 0.0, 0.1706], ["Si", 0.5, 0.75, 0.1706], ["Si", 0.75, 0.5, 0.1706], ["Si", 0.125, 0.125, 0.1279], ["Si", 0.375, 0.375, 0.1279], ["Si", 0.125, 0.625, 0.1279], ["Si", 0.375, 0.875, 0.1279], ["Si", 0.625, 0.125, 0.1279], ["Si", 0.875, 0.375, 0.1279], ["Si", 0.625, 0.625, 0.1279], ["Si", 0.875, 0.875, 0.1279], ["Si", 0.9994, 0.0016, 0.0851], ["Si", 0.2481, 0.2532, 0.0845], ["Si", 0.0016, 0.5022, 0.0839], ["Si", 0.2455, 0.7487, 0.0861], ["Si", 0.5013, 0.0047, 0.0852], ["Si", 0.7505, 0.2463, 0.085], ["Si", 0.5008, 0.5013, 0.0859], ["Si", 0.7473, 0.7498, 0.0855], ["Si", 0.129, 0.3805, 0.0394], ["Si", 0.3803, 0.1348, 0.0424], ["Si", 0.1186, 0.8702, 0.0432], ["Si", 0.3719, 0.6248, 0.0445], ["Si", 0.6221, 0.3717, 0.044], ["Si", 0.8766, 0.1243, 0.0405], ["Si", 0.6272, 0.8791, 0.0429], ["Si", 0.8704, 0.6264, 0.042], ["Si", 0.9786, 0.2757, 0.0002], ["Si", 0.2687, 0.9838, 0.0087], ["Si", 0.9713, 0.7696, 0.9992], ["Si", 0.2792, 0.4861, 0.9975], ["Si", 0.485, 0.2768, 0.997], ["Si", 0.7703, 0.9795, 0.9989], ["Si", 0.4694, 0.7795, 0.0068], ["Si", 0.7665, 0.4736, 0.0034], ["O", 0.797, 0.6718, 0.6638], ["O", 0.025, 0.7075, 0.8693], ["O", 0.7035, 0.7339, 0.8994], ["O", 0.992, 0.2506, 0.8579], ["O", 0.1029, 0.3513, 0.562], ["O", 0.2583, 0.9346, 0.5229], ["O", 0.1217, 0.9076, 0.7249], ["O", 0.0608, 0.0123, 0.4647], ["O", 0.0652, 0.1183, 0.5435], ["O", 0.3675, 0.3903, 0.73], ["O", 0.1502, 0.4842, 0.7041], ["O", 0.8126, 0.816, 0.7367], ["Ta", 0.6429, 0.8405, 0.8568], ["O", 0.462, 0.0217, 0.476], ["O", 0.507, 0.2028, 0.8698], ["O", 0.7176, 0.7085, 0.4709], ["O", 0.2975, 0.7099, 0.6921], ["O", 0.551, 0.2296, 0.9541], ["Ta", 0.7144, 0.1721, 0.673], ["O", 0.5005, 0.5539, 0.8887], ["O", 0.4614, 0.6909, 0.7603], ["Ta", 0.2176, 0.5791, 0.6621], ["O", 0.3895, 0.9381, 0.7377], ["O", 0.9012, 0.4636, 0.7071], ["O", 0.0946, 0.0759, 0.7972], ["O", 0.8694, 0.3506, 0.5558], ["O", 0.9375, 0.5933, 0.5749], ["Ta", 0.278, 0.7628, 0.5233], ["Y", 0.4807, 0.3513, 0.6716], ["Y", 0.1848, 0.2004, 0.601], ["O", 0.8361, 0.4129, 0.6313], ["O", 0.5216, 0.1529, 0.7], ["O", 0.235, 0.5544, 0.9545], ["O", 0.6105, 0.2274, 0.6293], ["Ta", 0.4342, 0.7867, 0.7153], ["Ta", 0.35, 0.1957, 0.8487], ["O", 0.2955, 0.333, 0.8126], ["Ta", 0.1748, 0.0773, 0.5037], ["O", 0.1906, 0.2236, 0.4679], ["O", 0.5801, 0.7719, 0.682], ["Ta", 0.1892, 0.971, 0.9132], ["O", 0.5017, 0.7839, 0.8367], ["O", 0.7337, 0.6748, 0.8157], ["Y", 0.9759, 0.3018, 0.5017], ["O", 0.3687, 0.3761, 0.4418], ["Ta", 0.6021, 0.6183, 0.9264], ["O", 0.5076, 0.5629, 0.4674], ["O", 0.3478, 0.0888, 0.8026], ["Ta", 0.6882, 0.515, 0.7869], ["O", 0.0606, 0.3207, 0.6429], ["Ta", 0.9795, 0.4294, 0.5943], ["O", 0.1263, 0.6269, 0.4329], ["O", 0.6754, 0.5534, 0.729], ["O", 0.2494, 0.7537, 0.5848], ["Ta", 0.119, 0.7088, 0.8181], ["O", 0.31, 0.1608, 0.5411], ["Y", 0.4087, 0.6088, 0.8239], ["O", 0.7069, 0.0384, 0.9575], ["Ta", 0.6055, 0.6458, 0.5128], ["O", 0.818, 0.2579, 0.4671], ["O", 0.2251, 0.8369, 0.8012], ["Ta", 0.0788, 0.9023, 0.6693], ["O", 0.235, 0.6348, 0.8615], ["O", 0.3433, 0.202, 0.6447], ["O", 0.9796, 0.8612, 0.5839], ["Ta", 0.2336, 0.4083, 0.7623], ["O", 0.8847, 0.2059, 0.6988], ["O", 0.3063, 0.0434, 0.8797], ["Y", 0.9305, 0.0661, 0.8396], ["Ta", 0.7433, 0.5066, 0.6751], ["O", 0.3834, 0.3831, 0.9839], ["Ta", 0.8343, 0.9727, 0.5924], ["O", 0.0936, 0.3066, 0.7502], ["O", 0.2039, 0.0427, 0.9664], ["O", 0.3729, 0.8858, 0.9914], ["O", 0.2379, 0.2682, 0.8913], ["O", 0.2945, 0.7648, 0.4635], ["Ta", 0.0671, 0.7101, 0.5826], ["O", 0.6494, 0.7521, 0.5558], ["O", 0.91, 0.9115, 0.6641], ["Y", 0.6818, 0.3536, 0.5796], ["O", 0.3504, 0.4941, 0.6454], ["Ta", 0.3789, 0.074, 0.6843], ["O", 0.9878, 0.4658, 0.4692], ["O", 0.8722, 0.3772, 0.9883], ["O", 0.9919, 0.8644, 0.8125], ["O", 0.5385, 0.4686, 0.8072], ["O", 0.2171, 0.8057, 0.9194], ["O", 0.8716, 0.8749, 0.9841], ["Ta", 0.2217, 0.0031, 0.7704], ["O", 0.766, 0.1486, 0.8812], ["O", 0.1174, 0.6925, 0.525], ["O", 0.6312, 0.1303, 0.4375], ["O", 0.7651, 0.9154, 0.8222], ["O", 0.7927, 0.3971, 0.7965], ["Ta", 0.9992, 0.3312, 0.7004], ["O", 0.0377, 0.0055, 0.8923], ["Ta", 0.7469, 0.8386, 0.6802], ["O", 0.6491, 0.5038, 0.5375], ["O", 0.2487, 0.114, 0.723], ["O", 0.7022, 0.0056, 0.6943], ["O", 0.5726, 0.2259, 0.5387], ["O", 0.0225, 0.7014, 0.9572], ["Y", 0.5156, 0.8108, 0.6003], ["O", 0.7067, 0.8833, 0.6205], ["O", 0.5116, 0.7153, 0.9621], ["O", 0.8772, 0.8712, 0.4406], ["Ta", 0.0753, 0.3113, 0.9015], ["O", 0.028, 0.2378, 0.953], ["O", 0.1485, 0.0292, 0.6398], ["Ta", 0.4715, 0.0982, 0.5306], ["O", 0.8227, 0.1195, 0.6244], ["O", 0.1017, 0.7419, 0.6481], ["Ta", 0.8612, 0.7756, 0.7902], ["O", 0.9805, 0.6491, 0.7844], ["O", 0.6812, 0.3325, 0.6974], ["Ta", 0.1313, 0.6426, 0.9137], ["O", 0.4936, 0.9816, 0.5703], ["O", 0.6989, 0.5119, 0.9586], ["O", 0.1216, 0.5476, 0.6125], ["O", 0.2195, 0.5709, 0.786], ["O", 0.7779, 0.0141, 0.5436], ["O", 0.6087, 0.4877, 0.6383], ["O", 0.4093, 0.9247, 0.6566], ["Ta", 0.6291, 0.1242, 0.9109], ["O", 0.5794, 0.9675, 0.8894], ["O", 0.4368, 0.7011, 0.5351], ["O", 0.055, 0.4799, 0.9027]]}, "definitions": "The barrier for holes is the channel's valence edge less the insulator's, and that for electrons is the insulator's conduction edge less the channel's. By our own rule, the glass's valence edge passes over one filled level for every 20 anions, which in oxides usually puts it 0.2 to 0.7 eV under the highest, and with nitrogen can put it further. Its conduction edge passes over up to as many empty levels that are spread over fewer than ten atoms.", "run_times": ["r²SCAN and HSE06 on the channel's crystal in our DFT code (8 atoms): 26 s on 16 vCPUs (Intel Xeon).", "melt, quench and vibrations of the glass with PET-MAD, 6 runs (99 atoms): 1,159 to 2,492 s each on 4 vCPUs (AMD EPYC, Intel Xeon).", "r²SCAN relaxation of the glass in our DFT code, 6 runs (99 atoms): 208 to 518 s each on 16 vCPUs (AMD EPYC, Intel Xeon).", "levels of the glass in our DFT code, once with HSE06 and twice with dielectric-dependent PBE0, 6 runs (99 atoms): 199 to 825 s each on 16 vCPUs (AMD EPYC, Intel Xeon).", "melt and quench of the insulator on the channel with PET-MAD, 10 runs (216 atoms): 879 to 1,238 s each on 16 vCPUs (AMD EPYC).", "r²SCAN relaxation of the stack in our DFT code, 10 runs (216 atoms): 100 to 479 s each on 16 vCPUs (Intel Xeon)."]}